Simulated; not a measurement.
{"formula": "Co(SH)S", "space_group": "P2_1/m", "property": "effective masses", "method": {"name": "r²SCAN+rVV10 without spin–orbit coupling or phonons, as the bare bands' conductivity masses, averaged over each edge's carriers at 300 K", "program": "The DFT code and BoltzTraP2 26.3.1", "known_error": "We have no test on the edges of a gap that may lie between d levels, whose masses depend strongly on the functional."}, "notes": ["The layers lie in the ab plane.", "A carrier's mass is the harmonic mean over directions.", "The distance to the next band is the least at one k-point, among the states within 0.1 eV of the edge.", "Coordinates of k are in the reciprocal axes of the conventional cell."], "caution": "Some of these results are doubtful; see the notes after them.", "structure": {"cell": {"a": 5.877, "b": 3.361, "c": 6.094, "beta": 107.16}, "sites": [["Co", "2e", 0.2421, 0.25, 0.0017], ["H", "2e", 0.731, 0.25, 0.4254], ["S", "2e", 0.6432, 0.25, 0.1871], ["S", "2e", 0.8601, 0.25, 0.8008]], "relaxed_in": "r²SCAN+rVV10", "starting_structure": "a calculated one from the Alexandria database"}, "values": {"electron_mass_mₑ": 0.63, "electron_masses_by_direction_mₑ": {"at 12° from a": 0.33, "along b": 0.78, "at 12° from the normal to the ab plane": 2.1}, "electron_mass_within_layers_mₑ": 0.48, "electron_density_of_states_mass_mₑ": 1.2, "effective_density_of_conduction_states_at_300_K_per_cm3": 3.1e+19, "conduction_bottom_at": "near k = (0.48, 0, −0.08)", "distance_to_the_next_conduction_band_eV": 0.37, "hole_mass_mₑ": 2.0, "hole_masses_by_direction_mₑ": {"along b": 1.3, "at 5° from [10−1]": 2.0, "at 3° from [101]": 4.7}, "hole_mass_within_layers_mₑ": 1.7, "hole_density_of_states_mass_mₑ": 4.3, "effective_density_of_valence_states_at_300_K_per_cm3": 2.3e+20, "valence_top_at": "near k = (0.48, 0.13, −0.01)", "distance_to_the_next_valence_band_eV": 0.02}, "ground_state": {"method": "r²SCAN+rVV10", "program": "dft", "energy_above_hull_meV_per_atom": 48, "magnetic_order": "none"}, "notes_on_the_results": {"notes": ["HSE06 puts the conduction bottom at zone-boundary point k = (0.5, 0, 0), so the electrons' masses may differ from these.", "HSE06 puts the valence top at zone-boundary point k = (0, 0, 0.5), so the holes' masses may differ from these.", "The gap of these bands, 1.06 eV, is well under HSE06's with spin–orbit coupling, 1.93, but HSE06 can overstate the gaps of such compounds, so either may be the nearer.", "The remaining notes are on the crystal's structure and ground state.", "At its size, the gap in r²SCAN+rVV10 is typically 20 to 40% too narrow, by our tests, and can be under half the real one."]}, "run_times": {"this_property": ["r²SCAN+rVV10 single point with band energies, 2 runs (8 atoms, 80 k-points): 8 s (bands at 126 k-points) and 10 s (bands at 2 k-points) on 4 vCPUs (Intel Xeon).", "r²SCAN+rVV10 single point with band energies, 4 runs (8 atoms, 80 k-points): from 5 s (bands at 277 k-points) to 8 s (bands at 320 k-points) on 16 vCPUs (Intel Xeon), summing to 28 s.", "BoltzTraP2, band interpolation and Boltzmann transport (8 atoms, 6 bands, 616 irreducible k-points): 8 s on 4 vCPUs (Intel Xeon).", "Together these used 9.2 vCPU-minutes."]}}